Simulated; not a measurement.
{"step": "CH2OH* → HCHO* + H*", "face": "η₂-CuAl(001)", "about": "Part of a network of reactions for the thermal atomic layer deposition of CuAl on itself. The slab was cut from the crystal at rev-vdW-DF2's lattice (a = 12.064, b = 4.085, c = 6.914 Å), and is 11.3 Å thick, with its lowest 70% of atoms held and Al and Cu outermost. That cell is monoclinic, with β = 124.9°. In rev-vdW-DF2 it had the lowest surface energy of 43 endings of 6 low-index faces that aren't polar, each in its smallest cell, at chemical potentials midway between those of the film's equilibria with its two neighbouring solids. In rev-vdW-DF2's tests of this slab with Cl, CO and an adatom, a finer k-mesh than the energies' moved an energy of adsorption by up to 0.02 eV (1.6%), a wider cell (where the site was the same) by 0.01 eV (1.1%), and more held layers by 0.05 eV (3.6%), where the percentages are of those energies' mean size. The film is taken to be this form of the crystal, though it may grow in another, or be amorphous.", "method": "Plane-wave PAW DFT in our DFT code. rev-vdW-DF2 made the structures and vibrations, from starts that learned potentials proposed, and r²SCAN+rVV10, optB88-vdW and RPBE are single points on those structures. optB88-vdW is close kin to rev-vdW-DF2, so their agreement shows little, and RPBE has no dispersion, so it binds large fragments too weakly. A star marks what is adsorbed. Each fragment is alone in its cell on a clean face, where a film that grows is crowded and rough. Energies are electronic, with no zero-point energy unless they say so. The slab is Al60Cu55, with its lowest 80 atoms held, in a cell of 1.23 nm² by 27.5 Å, with a dipole correction. Its k-mesh is 2×2 shifted for structures and 3×3 shifted for energies, which are extrapolated from a Gaussian smearing of 0.2 eV. Each energy had a search for lower electronic states. rev-vdW-DF2's also tested for a magnet, and the other methods have spin only where it found one. Wavenumbers are with the slab held still, so by the reduced mass the stretch of a bond to one of its atoms is too low, by up to about half where that atom is much the lighter. Reactants and products are each at their lowest found, and apart, from runs that aren't among those timed here. Atoms count as bonded within 1.22 times the sum of their covalent radii plus 0.1 Å, and hollows of different stacking aren't told apart.", "search": "The learned potential PET-MAD began 18 scans and 40 guesses with the bonds half made, and refined the lowest, which it also tried at 24 other places. Another learned potential climbed from 32 copies of the lowest tops. DFT tried 3 of the lowest paths, and a lower one may exist. Moves between sites and conformers are taken to be faster than the step. One calculator jumped between all these structures, which is the likely cause of any warning on its trajectory's energy.", "known_errors": ["Against 15 barriers of small molecules on Ru, Rh, Ir and NiAl, derived from measurements (three are those of functionals that match molecular beams, one of them RPBE), the mean absolute error was 0.41 eV (46% of the mean size) in rev-vdW-DF2, 0.50 (55%) in r²SCAN+rVV10, 0.35 (39%) in optB88-vdW and 0.16 (18%) in RPBE. On average rev-vdW-DF2 put the 7 from the gas 0.56 eV (77%) too low, the 5 splittings on the surface 0.29 eV (31%) too low and the 3 recombinations 0.28 eV (22%) too high. In rev-vdW-DF2, 29 differences between them of over 0.2 eV (0.87 on average) were 58% off, and 86% had the right sign. So rev-vdW-DF2 missed our pass mark (0.2 eV and 25%, with differences under 50% off and 85% right in sign). RPBE met it. Trends between faces are barely tested. No measured case had a halogen, a precursor or a large ligand, or was on Mo or a silicide.", "A random 162 steps were searched again on PET-MAD alone, about three times as hard and from another seed. In rev-vdW-DF2 its top was over 0.1 eV lower (about 14% of a typical barrier) in 24, and that much higher in 11. Only 10 of the lower ones were converged saddles that lead to the products, and those were at most 0.5 eV lower.", "As a test of the program alone, VASP made r²SCAN+rVV10 single points on the same structures for 1099 steps of smaller fragments without spin. Its barriers differed from our DFT code's by a mean 0.004 eV (0.6% of their mean size), and by at most 0.03."], "outcome": "The top is a saddle that was converged on DFT's forces, with a negative curvature along its mode. DFT relaxations from its two sides gave the structures before and after it. Those could stop at 0.05 eV/Å, so either may be a shelf and no true minimum.", "top_above_the_reactants_eV": {"rev-vdW-DF2": 0.63, "r²SCAN+rVV10": 0.79, "optB88-vdW": 0.59, "RPBE": 0.73, "range": "0.20 eV, 29% of their mean size (0.20 eV without RPBE)"}, "reaction_energy_eV": {"rev-vdW-DF2": -0.39, "r²SCAN+rVV10": -0.23, "optB88-vdW": -0.54, "RPBE": -0.37, "range": "0.31 eV, 81% of their mean size (0.31 eV without RPBE)", "signs": "agree"}, "rates": {"about": "By transition-state theory, at kT/h over the highest in free energy of the top and the two sides, with no tunnelling, diffusion or count of equivalent paths. Where two fragments meet, a constant is per site, and is to be multiplied by both coverages. The adsorbate's atoms vibrate harmonically on a rigid slab, with imaginary modes and those under 50 cm⁻¹ raised to that, which understates the entropy of what is loosely bound.", "°C": [200, 300, 400], "forward": {"rev-vdW-DF2_zero_point_change_to_the_top_eV": -0.21, "rev-vdW-DF2_prefactor_over_the_top_at_300_°C_per_s": "6.2e+12", "log10_rate_constant_per_s": {"rev-vdW-DF2": [8.2, 9.1, 9.7], "r²SCAN+rVV10": [6.6, 7.7, 8.5], "optB88-vdW": [8.7, 9.4, 10.0], "RPBE": [7.2, 8.2, 9.0], "range": [2.1, 1.7, 1.5], "range_without_RPBE": [2.1, 1.7, 1.5]}}, "backward": {"rev-vdW-DF2_zero_point_change_to_the_top_eV": -0.06, "rev-vdW-DF2_prefactor_over_the_top_at_300_°C_per_s": "3.4e+12", "log10_rate_constant_per_s": {"rev-vdW-DF2": [2.3, 4.1, 5.4], "r²SCAN+rVV10": [2.3, 4.1, 5.4], "optB88-vdW": [1.2, 3.2, 4.6], "RPBE": [1.4, 3.4, 4.7], "range": [1.1, 0.9, 0.8], "range_without_RPBE": [1.1, 0.9, 0.8]}}}, "in_rev-vdW-DF2": {"apart": {"CH2OH*": "C to 1 Al; O to 1 Al", "HCHO*": "C to 1 Al; O to 1 Al", "H*": "H to 1 Al"}, "along_the_path": {"before": {"eV_against_the_top_on_the_structures_mesh": -0.61, "parting_O4–H5_Å": 0.99, "bonded": "C to 1 Al; O to 1 Al"}, "top": {"eV_against_the_top_on_the_structures_mesh": 0.0, "parting_O4–H5_Å": 1.45, "bonded": "C to 1 Al; O to 1 Al; H to 1 Al"}, "after": {"eV_against_the_top_on_the_structures_mesh": -0.82, "parting_O4–H5_Å": 3.04, "bonded": "C to 1 Al; O to 1 Al; H to 1 Al"}}, "at_the_top": {"bonds_to_the_slab_Å": {"C1–Al(s)": [2.06], "O4–Al(s)": [1.84], "H5–Al(s)": [1.83]}, "own_bonds_Å": {"C1–H2": 1.1, "C1–H3": 1.1, "C1–O4": 1.45}, "bader_charge_e": -1.56, "bader_charges_e": {"C1": -0.15, "H2": 0.01, "H3": 0.01, "O4": -1.2, "H5": -0.23}, "work_function_eV": {"clean": 4.09, "with_it": 4.26}, "largest_move_of_a_slab_atom_Å": 0.42, "wavenumbers_cm-1": "1147i 155 243 290 407 460 584 645 873 920 1138 1189 1380 2902 2967", "structure_Å": "C1 0.00 0.00 1.89; H2 1.05 0.21 2.16; H3 -0.49 -0.46 2.76; O4 -0.66 1.26 1.64; H5 -2.00 0.89 1.23; Al(s) 0.05 -1.23 0.24; Al(s) -0.19 2.25 0.16; Al(s) -3.46 0.74 0.14"}}, "run_times": ["a search for a fragment's poses with the learned potential PET-MAD (120 atoms): 242 s on 16 vCPUs (AMD EPYC).", "a search for a step's saddles with the learned potential PET-MAD (120 atoms): 2,919 s on 16 vCPUs (Intel Xeon).", "rev-vdW-DF2 search for a saddle and its ends in our DFT code, with the learned potential PET-MAD choosing the steps, 2 runs (120 atoms): 610 to 1,614 s each on 16 vCPUs (AMD EPYC, Intel Xeon).", "rev-vdW-DF2 relaxation of a slab in our DFT code (115 atoms): 109 s on 16 vCPUs (Intel Xeon).", "rev-vdW-DF2 single point on a slab in our DFT code, with a search for lower electronic states, 3 runs (115 to 120 atoms): 61 to 696 s each on 16 vCPUs (Intel Xeon).", "r²SCAN+rVV10 single point on a slab in our DFT code, with a search for lower electronic states, 2 runs (115 to 120 atoms): 171 to 466 s each on 16 vCPUs (AMD EPYC, Intel Xeon).", "optB88-vdW single point on a slab in our DFT code, with a search for lower electronic states, 2 runs (115 to 120 atoms): 56 to 266 s each on 16 vCPUs (AMD EPYC, Intel Xeon).", "RPBE single point on a slab in our DFT code, with a search for lower electronic states, 2 runs (115 to 120 atoms): 43 to 48 s each on 16 vCPUs (AMD EPYC).", "searches for saddles and their ends with a learned potential, and not DFT (120 atoms): 27 s on one shared H100.", "rev-vdW-DF2 force constants of an adsorbate by finite differences in our DFT code (120 atoms): 777 s on 16 vCPUs (AMD EPYC)."]}